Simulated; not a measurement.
{"formula": "YAlO3", "space_group": "Pnma", "property": "barrier to an ion's migration", "of": {"ion": "Y", "charge": 3, "mechanism": "vacancy", "path": "the easiest"}, "method": {"name": "r²SCAN in a supercell, on paths from nudged elastic bands in the learned potential PET-MAD", "program": "The DFT code, with UPET 0.3.1 and ASE 3.30 for the paths"}, "notes": ["The barrier is the least energy, above the lowest form of one isolated vacancy, at which the hops that were found join into an endless path. The energy to make the vacancy, its binding to other defects, and zero-point motion are left out.", "The supercell has 80 atoms and repeats every 10.4 Å, with the crystal's lattice held. The vacancy is made by removing Y³⁺, against a uniform background charge, so no polaron goes with it. A real vacancy may take a lower charge than that.", "The potential's own values and the size corrections come from structures that the learned potential PET-MAD relaxed and DFT didn't. The potential was trained on r²SCAN, and has no notion of charge.", "Each energy has its own size correction, for the strain between the defect and its periodic copies, which the potential finds in a cell of 320 atoms. By a sum over point charges, the charge's interaction with its copies makes the barrier too high by about 2.1 eV divided by the static permittivity, which wasn't calculated.", "The limiting hop is that of DFT's path, and needn't be the one that sets the potential's own barrier.", "Fixed settings of the search for hops, unless a run says otherwise: BFGS relaxes the defect's forms to 0.015 eV/Å or for 150 steps, whichever comes first. A band starts with 5 to 9 images between its ends, and has springs of 1 eV/Å² and the improved tangent. FIRE moves it to 0.3 eV/Å or for 25 steps, and then, with its top image climbing and looser limits for the others, to 0.04 eV/Å or for 80 steps. A band that passes a resting place is split there. A top image that hasn't settled is then moved on its own, by BFGS. A hop is given up if its ends relax to other places, if over 0.12 eV/Å is left on its top image, or if an atom jumps over 2.2 Å between images. In a larger cell BFGS relaxes each form and saddle to 0.01 eV/Å or for 110 steps, with a saddle kept from moving along its band. Any band still running 120 minutes into the search is stopped, and so is any relaxation at 180 minutes.", "Fixed settings of DFT's correction of a hop: it takes up to 10 quasi-Newton steps, which start from the potential's force constants and move no atom over 0.2 Å. They end once the next is predicted to change the energy by under 0.02 eV, or 0.06 after the last that is allowed, and that change is added. A saddle whose first forces reach 0.15 eV/Å (rms) is also tested by a step off it, if any step is left.", "The remaining notes are on the crystal's structure and ground state.", "The gap in r²SCAN is typically 20 to 30% too narrow, by our tests."], "caution": "Some of these results are doubtful; see the notes after them.", "values": {"barrier_eV": 4.12, "path_crosses_the_crystal": "along b", "hops_calculated_in_DFT": [{"between": "two Y sites", "length_Å": 3.73, "saddle_above_the_lowest_form_eV": 4.12}, {"between": "two Y sites", "length_Å": 3.8, "direction": "along ⟨101⟩", "saddle_above_the_lowest_form_eV": 4.15}, {"between": "two Y sites", "length_Å": 3.63, "direction": "along ⟨101⟩", "saddle_above_the_lowest_form_eV": 4.67}], "neighbours_of_the_moving_ion": {"at_the_limiting_saddle": "4 O at 2.06 to 2.18 Å, 2 more O at 2.73 Å and 4 Al at 2.77 to 2.85 Å", "nearest_other_atom_there": "O at 3.33 Å", "nearest_O_there_had_they_not_moved": "1.57 to 2.21 Å", "nearest_O_when_it_is_on_its_lattice_site": "8 at 2.25 to 2.58 Å"}, "size_correction_in_the_barrier_eV": -0.1, "by_the_learned_potential_alone": {"barrier_eV": 4.18, "energies_along_the_limiting_hop_without_size_correction_eV": [0.0, 0.54, 1.61, 3.16, 4.33, 3.27, 1.68, 0.57, 0.0], "limiting_hop_bows_by_Å": 0.1}}, "structure": {"cell": {"a": 5.326, "b": 7.378, "c": 5.18}, "sites": [["Y", "4c", 0.0528, 0.25, 0.4879], ["Al", "4a", 0, 0, 0], ["O", "4c", 0.4783, 0.25, 0.584], ["O", "8d", 0.2066, 0.5443, 0.7063]], "relaxed_in": "r²SCAN", "starting_structure": "a calculated one from the Materials Project"}, "ground_state": {"method": "r²SCAN", "program": "dft", "energy_above_hull_meV_per_atom": 0, "magnetic_order": "none"}, "notes_on_the_results": {"notes": ["On the potential's vacancy and saddle, r²SCAN found forces of 0.17 eV/Å (rms). Relaxing them in r²SCAN moved atoms by up to 0.06 Å. That took 1 step for the vacancy and 1 step for the saddle.", "Joining hops into one network in all three directions takes 4.15 eV, by a calculation that rests partly on structures which only the potential relaxed.", "The potential's own barrier is rough, as any over 3 eV is, since a potential learns few cells that are so squeezed.", "In the supercell the potential has 4.28 eV for the saddle that limits its own easiest path, and on the same structures, with no atom moved, a second potential, PET-OMat, has 4.08 eV.", "The search follows a limited number of forms and hops, and can miss a lower path. Of 6 candidate hops, 3 were followed to a saddle."]}, "run_times": {"this_property": ["The learned potential PET-MAD, relaxations and nudged elastic bands for a vacancy's hops (79 atoms, at least 3 paths, minima and saddles relaxed again with 319 atoms): 12 min on 16 vCPUs (AMD EPYC).", "The learned potential PET-MAD, finite-difference Hessian to precondition DFT's steps, 4 runs (79 atoms): 52 to 58 s each on 4 vCPUs (Intel Xeon), summing to 3.6 min.", "r²SCAN single point, 8 runs (79 atoms, 1 k-point, charged cell): 13 to 20 s each on 4 vCPUs (AMD EPYC), summing to 2.2 min.", "Together these used 3.7 vCPU-hours."]}}